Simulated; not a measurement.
{"formula": "K3Cu2Br7", "space_group": "I4/mmm", "property": "band gap", "method": {"name": "HSE06, without phonons or spin–orbit coupling", "program": "dft", "known_error": "In our tests HSE06 closed several narrow gaps, of up to 0.3 eV, and an optical one of 0.75 eV. A zero can also be false where the real crystal has a lower symmetry."}, "notes": ["The calculation keeps the crystal's symmetry, so it could miss a gap that needs orbitals or charges to order, or atoms to pair."], "caution": "The crystal's structure or ground state is in some doubt; see the notes after the results.", "values": {"band_gap_eV": 0.0}, "structure": {"cell": {"a": 5.083, "c": 25.908}, "sites": [["K", "2a", 0, 0, 0], ["K", "4e", 0, 0, 0.1795], ["Cu", "4e", 0, 0, 0.4017], ["Br", "2b", 0, 0, 0.5], ["Br", "4e", 0, 0, 0.3046], ["Br", "8g", 0, 0.5, 0.0935]], "relaxed_in": "r²SCAN+rVV10", "starting_structure": "a calculated one from the Alexandria database"}, "ground_state": {"method": "r²SCAN+rVV10", "program": "dft", "energy_above_hull_meV_per_atom": 20, "band_gap_eV": 0.0, "magnetic_order": "none"}, "notes_on_the_results": {"notes": ["The remaining notes are on the crystal's structure and ground state.", "By the formula's charges, there are holes on its Cu or its anions, which r²SCAN+rVV10 may spread too far. So the real crystal may have moments or a gap, as most other salts with such holes do in our calculations."]}, "run_times": {"this_property": ["HSE06 single point with band energies (12 atoms, 64 k-points, bands at 3 k-points): 70 s on 16 vCPUs (Intel Xeon).", "HSE06 single point (12 atoms, 64 k-points): 37 s on 16 vCPUs (Intel Xeon).", "Together these used 29 vCPU-minutes."]}}